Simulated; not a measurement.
{"formula": "Ba2Pd4CuSn3", "space_group": "P-4m2", "property": "plasma frequency and Fermi velocity", "method": {"name": "r²SCAN", "program": "The DFT code and BoltzTraP2 26.3.1", "known_error": "In our tests on 28 metals, its plasma frequencies missed the measured ones by 13% in the median and were mostly too high, most of all in the magnets Fe and FeSn, at 1.7 and 2.6 times the measured."}, "notes": ["BoltzTraP2 interpolated the bands from 594 irreducible k-points. The sums over the Fermi surface are at 300 K, without spin–orbit coupling. The plasma frequency is Drude's, unscreened. All electrons are taken to have one mean free path λ, which isn't calculated. Correlations that make electrons heavier are left out."], "structure": {"cell": {"a": 4.659, "c": 10.83}, "sites": [["Ba", "2g", 0, 0.5, 0.2567], ["Pd", "1a", 0, 0, 0], ["Pd", "1b", 0.5, 0.5, 0], ["Pd", "2g", 0, 0.5, 0.6229], ["Cu", "1c", 0.5, 0.5, 0.5], ["Sn", "1d", 0, 0, 0.5], ["Sn", "2g", 0, 0.5, 0.8775]], "relaxed_in": "r²SCAN", "starting_structure": "a calculated one from the Alexandria database"}, "values": {"plasma_frequency_eV": 4.34, "rms_fermi_velocity_1e5_m_per_s": 5.78, "resistivity_times_mean_free_path_1e-16_ohm_m2": 15.4, "lowest_plasma_frequency_eV": 2.98, "highest_plasma_frequency_eV": 4.88, "resistivity_times_mean_free_path_along_best_axis_1e-16_ohm_m2": 12.1, "resistivity_times_mean_free_path_along_worst_axis_1e-16_ohm_m2": 33.3}, "ground_state": {"method": "r²SCAN", "program": "dft", "energy_above_hull_meV_per_atom": 59, "magnetic_order": "none"}, "notes_on_the_results": {"notes": ["The plasma frequency is 4.88 eV in the ab plane and 2.98 along c, with a root mean square of 4.34. On their own k-mesh, these sums have 0.51 states per eV and atom at the Fermi level.", "The resistivity times λ is 12.1 × 10⁻¹⁶ Ω m² in the ab plane and 33.3 along c, with a harmonic mean of 15.4."]}, "run_times": {"this_property": ["r²SCAN single point with band energies (10 atoms, 196 k-points, bands at 40 k-points): 44 s on 4 vCPUs (AMD EPYC).", "r²SCAN single point with band energies, 6 runs (10 atoms, 196 k-points): from 20 s (bands at 98 k-points) to 43 s (bands at 320 k-points) on 16 vCPUs (AMD EPYC), summing to 3.5 min.", "BoltzTraP2, band interpolation and Boltzmann transport, 4 runs (10 atoms): from 5 s (7 bands, 40 irreducible k-points) to 9 s (8 bands, 594 irreducible k-points) on 4 vCPUs (AMD EPYC), summing to 25 s.", "Together these used 61 vCPU-minutes."]}}